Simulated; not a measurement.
{"material": "amorphous SiO₂/largely crystalline HfO₂ with an oxide layer of Ca", "family": "dipole layers between amorphous silica and largely crystalline hafnia", "design": {"dopant": "Ca", "codopant": null, "share": 50}, "added_cations_1e14_per_cm2": {"Ca": 7.26}, "method": "Learned potentials made this structure. NEP89 quenched the two films, and PET-MAD relaxed them, and then, with every mass set to 25 u, melted the middle of the stack at 5000 K, held it at 3200 K for 4.5 ps, cooled it to 1400 K in 9 ps and then to 100 K, and relaxed it. r²SCAN at 500 eV (PAW, Γ point, dipole correction) then relaxed it for up to 12 steps, towards 0.12 eV/Å. Atoms tagged 0 stayed where the potentials put them, and those tagged 2 moved as one body. The undoped stacks' and crystalline oxides' values were calculated beforehand in the DFT code, with the same PAW files. A threshold shift is the vacuum step of a blank, which is the same stack with a layer of HfO₂, less this stack's.", "check_against_measurements": "This method missed its check: for six elements, differences between mean shifts were 0.32 V off, where 0.25 was allowed and predicting no change gives 0.44. That supports a large change's direction, and not its size. The other quantities are unchecked. No measured shift was compared for Ca.", "limits": "There is no silicon channel, gate metal or fixed charge, and the layer was put at the interface by hand. The potentials have no explicit long-range electrostatics. PET-MAD's energies favour large dipoles more than r²SCAN's do, so it probably exaggerates differences between layers. The slab's free faces can set its gap. The melt's height is fixed by an assumed volume for each oxide, which the added thickness mostly repeats.", "note": "This is one small glass. Its step scatters from glass to glass by 0.6 to 1.2 V, depending on the layer, so only the mean of many is a prediction. A state's shares are as the DFT code divides it among the atoms, and another division would give other shares.", "zero_of_the_shifts": "The blank only adds HfO₂ to HfO₂, which should shift nothing, yet its vacuum step lies 0.26 ± 0.05 V from that of the stack with no layer, for an unknown cause. So the zero of these shifts is unsure by about that much, and those from the blank were mostly more negative than the measured ones.", "threshold_shift_of_all_cells_V": {"mean": -0.842, "standard_error": 0.079, "cells": 128, "mean_from_the_stack_with_no_layer": -0.578}, "r2SCAN": {"vacuum_step_hafnia_less_silica_eV": 0.478, "slab_gap_eV": 3.475, "highest_filled_state_shares": {"O": 0.96, "Si": 0.0, "Hf": 0.04, "Ca": 0.0}, "lowest_empty_state_shares": {"O": 0.66, "Si": 0.21, "Hf": 0.01, "Ca": 0.13}, "threshold_shift_V": -1.484, "largest_force_left_eV_per_angstrom": 0.128, "dopants": {"Ca": {"effective_coordination_number": 4.74, "oxygen_bond_angstrom": 2.385, "share_of_its_oxygens_on_Si": 0.59, "share_of_its_oxygens_on_Hf": 0.53}}, "Si_O_Si_bridges": 41, "oxygens_on_one_Si": 14, "O_O_bonds": 0}, "structure_from_the_learned_potentials": {"cell_angstrom": [10.5, 10.5, 29.0], "elements": "O Si O Si O O O O O O Si O Si O O O O Si O Si O O O Si O O Si O O O O Si Si Si O O Si O Si O O O O O O O Si Si Si O Si O Si Si O Si O O O O Si O Si Si O O O O O O Si O O Hf O O Hf Hf Hf Hf O Hf O O Hf O Hf Hf Hf Hf O Hf O O O Hf O O Hf Hf O O O O O O O O O O O Hf Hf O O O O O Hf O Hf Hf O Hf Hf O O O Hf O O O O O O O Hf O O O O O O O Ca O O Ca O Ca O Ca O Ca O Ca O Ca O Ca", "tags": "0111001110100100101001000110011000001110001100011101000001111011111110112112122221121222211112211221122221221212112122212112111222211211111212111111111111111111", "positions_angstrom": [[3.092, 1.121, 7.798], [2.611, 3.854, 12.704], [6.748, 3.031, 11.95], [7.232, 8.867, 11.292], [2.183, 6.984, 6.007], [3.866, 6.94, 8.047], [1.041, 2.001, 9.864], [1.342, 8.166, 10.743], [1.156, 10.326, 12.168], [9.058, 6.115, 8.716], [2.142, 9.535, 11.158], [5.565, 9.463, 7.64], [1.804, 0.98, 8.763], [7.826, 5.557, 10.953], [3.583, 2.873, 5.984], [0.832, 9.074, 6.645], [0.005, 6.156, 10.77], [8.568, 6.41, 7.206], [2.28, 10.268, 9.691], [7.041, 9.083, 8.201], [3.903, 4.361, 8.281], [3.936, 3.826, 16.268], [1.005, 6.893, 8.318], [4.42, 4.039, 6.767], [9.868, 6.897, 6.316], [5.243, 5.562, 10.104], [6.213, 0.367, 13.427], [9.535, 0.22, 5.637], [8.294, 2.97, 8.266], [3.958, 3.467, 11.846], [6.514, 10.124, 12.025], [8.001, 0.454, 6.17], [0.483, 0.132, 6.372], [3.167, 1.306, 6.193], [6.786, 10.088, 5.432], [8.024, 4.979, 6.583], [5.27, 3.015, 12.696], [4.472, 8.592, 16.946], [4.223, 6.988, 16.888], [7.524, 7.674, 7.447], [7.779, 2.079, 5.991], [0.487, 0.898, 7.819], [7.53, 9.425, 9.74], [8.684, 3.73, 13.722], [7.997, 10.326, 7.699], [5.934, 3.531, 6.973], [3.774, 6.914, 6.403], [9.205, 5.414, 10.131], [0.176, 2.873, 10.918], [3.481, 9.176, 11.953], [7.532, 3.424, 6.915], [5.979, 6.1, 12.741], [3.947, 5.738, 9.154], [5.308, 9.598, 6.043], [4.627, 8.132, 5.691], [0.841, 7.464, 6.794], [4.285, 0.281, 5.625], [5.016, 1.452, 13.078], [8.445, 8.346, 12.153], [2.488, 5.357, 13.181], [8.146, 2.584, 12.724], [4.343, 5.45, 5.939], [1.254, 6.792, 9.928], [6.306, 6.177, 11.186], [7.612, 1.307, 13.67], [9.771, 3.901, 10.088], [1.16, 3.596, 11.92], [2.624, 5.918, 10.095], [9.365, 2.065, 11.669], [1.712, 0.873, 5.56], [5.079, 4.588, 15.489], [5.596, 9.982, 14.601], [3.822, 3.098, 21.561], [2.176, 2.729, 16.0], [1.156, 4.578, 16.1], [9.023, 8.344, 23.516], [0.804, 7.491, 15.883], [10.32, 3.093, 23.144], [2.408, 8.346, 22.043], [5.072, 3.094, 23.146], [6.543, 10.094, 21.754], [4.762, 0.086, 16.531], [2.391, 1.267, 20.012], [9.072, 6.592, 21.558], [8.357, 10.065, 19.288], [9.023, 1.346, 23.516], [10.32, 6.593, 23.144], [10.321, 10.092, 23.145], [7.657, 1.343, 22.04], [1.511, 5.139, 18.087], [2.518, 8.568, 19.929], [3.472, 2.866, 19.366], [5.118, 6.341, 18.092], [9.072, 10.092, 21.559], [3.774, 8.346, 23.519], [6.355, 1.726, 18.368], [8.026, 6.448, 17.764], [3.773, 4.85, 23.52], [2.407, 4.846, 22.044], [6.712, 5.026, 18.227], [2.001, 3.048, 17.981], [0.964, 4.844, 23.566], [3.773, 1.347, 23.518], [9.023, 4.845, 23.517], [1.295, 6.595, 21.755], [9.983, 6.633, 14.596], [9.074, 3.094, 21.558], [6.216, 8.343, 23.564], [2.041, 8.123, 14.473], [6.545, 3.093, 21.755], [10.328, 4.695, 19.187], [5.071, 10.093, 23.145], [10.384, 0.209, 16.814], [7.726, 8.215, 19.923], [6.216, 1.343, 23.567], [6.304, 10.181, 18.664], [1.294, 3.094, 21.757], [1.294, 10.096, 21.756], [7.658, 4.843, 22.04], [10.057, 8.931, 19.121], [2.407, 1.345, 22.044], [9.235, 6.752, 19.244], [0.249, 6.777, 17.811], [7.657, 8.344, 22.041], [1.318, 10.042, 19.474], [2.642, 4.729, 19.767], [4.344, 1.274, 18.207], [3.822, 10.095, 21.56], [5.071, 6.593, 23.144], [6.544, 6.593, 21.753], [3.823, 6.596, 21.56], [7.842, 4.95, 19.918], [7.746, 1.48, 19.952], [0.965, 8.344, 23.568], [7.968, 3.179, 17.948], [10.229, 1.196, 19.101], [9.317, 2.973, 19.473], [5.432, 3.477, 18.97], [6.6, 4.611, 16.103], [0.965, 1.343, 23.568], [2.642, 6.67, 17.049], [6.216, 4.842, 23.566], [1.604, 10.109, 17.558], [3.204, 0.926, 15.708], [0.346, 4.686, 14.064], [10.274, 9.187, 15.56], [0.206, 1.867, 15.819], [8.162, 2.456, 15.805], [2.377, 2.814, 13.924], [4.866, 8.587, 19.566], [5.332, 3.904, 14.031], [10.422, 8.591, 13.129], [8.484, 0.322, 17.383], [7.691, 6.004, 14.286], [6.181, 7.743, 10.789], [2.874, 0.159, 13.657], [6.229, 1.486, 16.384], [3.758, 7.207, 13.307], [4.72, 6.247, 15.431], [8.78, 1.259, 9.331]]}, "structure_after_r2SCAN": {"cell_angstrom": [10.5, 10.5, 29.0], "elements": "O Si O Si O O O O O O Si O Si O O O O Si O Si O O O Si O O Si O O O O Si Si Si O O Si O Si O O O O O O O Si Si Si O Si O Si Si O Si O O O O Si O Si Si O O O O O O Si O O Hf O O Hf Hf Hf Hf O Hf O O Hf O Hf Hf Hf Hf O Hf O O O Hf O O Hf Hf O O O O O O O O O O O Hf Hf O O O O O Hf O Hf Hf O Hf Hf O O O Hf O O O O O O O Hf O O O O O O O Ca O O Ca O Ca O Ca O Ca O Ca O Ca O Ca", "tags": "0111001110100100101001000110011000001110001100011101000001111011111110112112122221121222211112211221122221221212112122212112111222211211111212111111111111111111", "positions_angstrom": [[3.092, 1.121, 7.798], [2.756, 3.771, 12.584], [6.896, 2.815, 11.816], [7.393, 8.8, 11.225], [2.183, 6.984, 6.007], [3.866, 6.94, 8.047], [1.252, 2.057, 9.846], [1.341, 8.114, 10.756], [1.309, 10.252, 12.181], [9.058, 6.115, 8.716], [2.208, 9.465, 11.093], [5.565, 9.463, 7.64], [1.804, 0.98, 8.763], [7.854, 5.338, 10.88], [3.583, 2.873, 5.984], [0.832, 9.074, 6.645], [0.014, 6.088, 10.751], [8.568, 6.41, 7.206], [2.229, 10.198, 9.627], [7.041, 9.083, 8.201], [3.903, 4.361, 8.281], [4.17, 3.711, 16.107], [1.005, 6.893, 8.318], [4.42, 4.039, 6.767], [9.868, 6.897, 6.316], [5.225, 5.571, 10.141], [6.326, 0.231, 13.376], [9.535, 0.22, 5.637], [8.294, 2.97, 8.266], [4.085, 3.306, 11.713], [6.585, 9.974, 11.98], [8.001, 0.454, 6.17], [0.483, 0.132, 6.372], [3.167, 1.306, 6.193], [6.786, 10.088, 5.432], [8.024, 4.979, 6.583], [5.397, 2.86, 12.57], [4.812, 8.42, 16.872], [4.552, 6.826, 16.781], [7.524, 7.674, 7.447], [7.779, 2.079, 5.991], [0.487, 0.898, 7.819], [7.523, 9.496, 9.714], [8.851, 3.557, 13.677], [7.997, 10.326, 7.699], [5.934, 3.531, 6.973], [3.774, 6.914, 6.403], [9.246, 5.323, 10.082], [0.274, 2.834, 10.855], [3.59, 9.055, 11.785], [7.532, 3.424, 6.915], [6.175, 6.139, 12.729], [3.947, 5.738, 9.154], [5.308, 9.598, 6.043], [4.627, 8.132, 5.691], [0.841, 7.464, 6.794], [4.285, 0.281, 5.625], [5.147, 1.32, 13.011], [8.692, 8.39, 11.997], [2.704, 5.281, 13.047], [8.278, 2.451, 12.677], [4.343, 5.45, 5.939], [1.25, 6.755, 9.926], [6.416, 6.096, 11.16], [7.754, 1.141, 13.576], [9.864, 3.834, 10.0], [1.243, 3.579, 11.868], [2.616, 5.882, 10.071], [9.485, 1.979, 11.587], [1.712, 0.873, 5.56], [5.316, 4.444, 15.328], [5.693, 9.798, 14.494], [4.289, 2.908, 21.417], [2.389, 2.602, 15.88], [1.389, 4.474, 16.025], [9.489, 8.154, 23.371], [1.092, 7.312, 15.82], [10.786, 2.903, 22.999], [2.875, 8.155, 21.898], [5.538, 2.903, 23.001], [7.01, 9.903, 21.609], [4.902, -0.054, 16.442], [2.847, 1.116, 19.877], [9.538, 6.402, 21.414], [8.738, 9.875, 19.187], [9.489, 1.156, 23.371], [10.786, 6.402, 22.999], [10.787, 9.902, 23.0], [8.123, 1.153, 21.896], [1.891, 4.985, 18.003], [2.959, 8.372, 19.76], [3.886, 2.724, 19.242], [5.467, 6.137, 17.945], [9.538, 9.902, 21.414], [4.24, 8.156, 23.375], [6.761, 1.438, 18.21], [8.385, 6.137, 17.489], [4.24, 4.66, 23.375], [2.874, 4.656, 21.9], [7.027, 4.759, 18.052], [2.415, 2.934, 17.86], [1.43, 4.653, 23.422], [4.24, 1.156, 23.374], [9.49, 4.655, 23.372], [1.761, 6.405, 21.61], [10.211, 6.519, 14.543], [9.54, 2.904, 21.413], [6.683, 8.152, 23.419], [2.297, 8.049, 14.409], [7.011, 2.903, 21.61], [10.71, 4.516, 19.07], [5.537, 9.902, 23.0], [10.761, 0.015, 16.875], [8.292, 7.972, 19.746], [6.682, 1.153, 23.422], [6.72, 9.936, 18.638], [1.761, 2.904, 21.612], [1.761, 9.905, 21.611], [8.124, 4.653, 21.896], [10.542, 9.138, 18.681], [2.873, 1.155, 21.9], [9.522, 6.376, 19.074], [0.594, 6.646, 17.781], [8.123, 8.154, 21.896], [1.862, 9.912, 19.304], [3.063, 4.58, 19.649], [4.733, 1.043, 18.137], [4.289, 9.904, 21.416], [5.537, 6.402, 23.0], [7.01, 6.403, 21.609], [4.29, 6.406, 21.415], [8.216, 4.791, 19.735], [8.184, 1.301, 19.812], [1.432, 8.154, 23.423], [8.308, 2.998, 17.779], [10.76, 1.216, 18.889], [9.694, 2.786, 19.306], [5.834, 3.238, 18.815], [6.827, 4.394, 15.952], [1.432, 1.153, 23.423], [2.97, 6.515, 16.93], [6.682, 4.652, 23.421], [2.172, 10.06, 17.39], [3.489, 0.896, 15.529], [0.511, 4.543, 14.002], [10.566, 9.004, 15.601], [0.495, 1.664, 15.771], [8.53, 2.111, 15.711], [2.516, 2.764, 13.817], [5.261, 8.332, 19.452], [5.526, 3.819, 13.839], [10.597, 8.496, 13.124], [8.799, 0.302, 17.32], [7.902, 5.969, 14.549], [6.455, 7.622, 10.64], [3.047, -0.098, 13.622], [6.499, 1.212, 16.244], [3.979, 7.11, 13.215], [5.034, 6.121, 15.31], [8.287, 1.328, 9.546]]}, "run_times": ["melt and quench of 2 cells with the learned potential PET-MAD, 64 runs (160 atoms): 2,224 to 5,007 s each on 4 vCPUs (AMD EPYC, Intel Xeon).", "r²SCAN relaxation, 128 runs (160 atoms): 94 to 841 s each on 16 vCPUs (AMD EPYC, Intel Xeon).", "HSE06 single point, 4 runs (160 atoms): 440 to 697 s each on 16 vCPUs (AMD EPYC, Intel Xeon)."]}